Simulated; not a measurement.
{"formula": "HgZnSe2", "space_group": "Pna2_1", "property": "band gap", "method": {"name": "HSE06, without phonons or spin–orbit coupling, but for the values that name the coupling", "program": "dft", "known_error": "In our tests on 150 semiconductors to which it gave 1 to 4 eV, HSE06 missed the measured gap by 0.3 eV on average, and was up to about 1 eV too narrow in ionic ones."}, "notes": ["The change that spin–orbit coupling makes to the gap is from HSE06 made self-consistent with it.", "In our tests on 16 gaps under 4 eV, HSE06 with the coupling was 0.2 eV narrower than measured on average, and it can be 1 eV narrower in an ionic crystal."], "values": {"band_gap_eV": 1.07, "gap_type": "direct", "valence_top_at": "Γ", "conduction_bottom_at": "Γ", "least_direct_gap_eV": 1.07, "band_gap_with_spin_orbit_eV": 0.95, "least_direct_gap_with_spin_orbit_eV": 0.95}, "structure": {"cell": {"a": 7.162, "b": 8.323, "c": 6.83}, "sites": [["Hg", "4a", 0.0875, 0.1241, 0], ["Zn", "4a", 0.0788, 0.6255, 0.0027], ["Se", "4a", 0.0678, 0.6113, 0.6452], ["Se", "4a", 0.0963, 0.1387, 0.6113]], "relaxed_in": "r²SCAN+rVV10", "starting_structure": "a calculated one from the Alexandria database"}, "ground_state": {"method": "r²SCAN+rVV10", "program": "dft", "energy_above_hull_meV_per_atom": 20, "band_gap_eV": 0.52, "band_gap_with_spin_orbit_eV": 0.42, "magnetic_order": "none"}, "run_times": {"this_property": ["HSE06 single point with band energies (16 atoms, 54 k-points, bands at 3 k-points): 52 s on 32 vCPUs (AMD EPYC).", "HSE06 single point (16 atoms, 12 k-points): 24 s on 16 vCPUs (AMD EPYC).", "HSE06+SOC single point (16 atoms, 12 k-points): 84 s on 32 vCPUs (AMD EPYC).", "Together these used 79 vCPU-minutes."]}}